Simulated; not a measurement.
{"formula": "RbKCdSn", "space_group": "Amm2", "property": "relaxed structure and formation energy", "method": {"name": "r²SCAN", "program": "dft", "known_error": "On alloys and other crystals with few anions or none in our tests, it missed measured formation enthalpies by 0.05 eV per atom and volumes by 1.5% on average. Its competing phases and elements may have used any of our builds. Put on one zero, their energies agreed within 0.13 meV per atom in nine of ten, but about one magnetic run in fifty ended in another state."}, "notes": ["A learned potential took the relaxation's first steps, and DFT finished it. No distortion of lower symmetry was looked for, except any that an order of spins or orbitals brings, so the crystal may be unstable against one.", "The values with spin–orbit coupling rest on a further run, with no atom moved. All the others leave it out.", "The hull is built from a list of measured and predicted phases of these elements, in the same method. Most of those were relaxed by a learned potential and then loosely by DFT, which in a few left the potential's cell as it was.", "A label such as Sn1 counts that element's sites, in the structure's order.", "The formation energy is relative to bcc Rb, bcc K, hcp Cd and grey Sn.", "Our list of phases has no other structure of this formula, so none was compared."], "caution": "Some of these results are doubtful; see the notes after them.", "values": {"formation_energy_eV_per_atom": -0.281, "energy_above_hull_meV_per_atom": 5, "cohesive_energy_eV_per_atom": 1.76, "band_gap_eV": 0.25, "gap_is_direct": false, "least_direct_gap_eV": 0.51, "density_g_per_cm3": 3.69, "volume_Å3_per_atom": 40.04, "magnetic_order": "none", "formation_energy_with_spin_orbit_eV_per_atom": -0.283, "band_gap_with_spin_orbit_eV": 0.25, "least_direct_gap_with_spin_orbit_eV": 0.51, "dimensions_of_bonding": 3, "is_polar": true, "nearest_neighbours_Å": {"Cd–Sn": 2.78, "K–Sn": 3.81, "Rb–Sn": 3.82}, "neighbours": {"Rb": "4 Sn (1 at 3.82, 1 at 3.84 and 2 at 3.91 Å), 3 Rb (1 at 3.83 and 2 at 4.69 Å), 4 Cd (2 at 4.01 and 2 at 4.22 Å) and 4 K (2 at 4.14 and 2 at 4.17 Å)", "K": "4 Sn (1 at 3.81, 1 at 3.88 and 2 at 3.90 Å), 3 K (1 at 3.82 and 2 at 4.69 Å), 4 Cd (2 at 3.97 and 2 at 4.24 Å) and 4 Rb (2 at 4.14 and 2 at 4.17 Å)", "Cd": "2 Sn at 2.78 Å (180° apart), 2 Cd at 3.29 and 3.30 Å, 4 K (2 at 3.97 and 2 at 4.24 Å) and 4 Rb (2 at 4.01 and 2 at 4.22 Å)", "Sn1": "2 Cd at 2.78 Å (73° apart), 4 Rb (2 at 3.82 and 2 at 3.84 Å) and 4 K at 3.90 Å", "Sn2": "2 Cd at 2.78 Å (73° apart), 4 K (2 at 3.81 and 2 at 3.88 Å) and 4 Rb at 3.91 Å"}, "lowest_mixture_of_other_formulas": [{"formula": "K2CdSn", "space_group": "Cmcm", "share_of_atoms": 0.5, "formation_energy_eV_per_atom": -0.293, "structure_is_from": "the Materials Project"}, {"formula": "Rb2CdSn", "space_group": "Cmcm", "share_of_atoms": 0.5, "formation_energy_eV_per_atom": -0.279, "structure_is_by_analogy": true}], "energy_above_that_mixture_meV_per_atom": 5}, "structure": {"cell": {"a": 6.593, "b": 11.199, "c": 8.676}, "sites": [["Rb", "4d", 0, 0.171, 0], ["K", "4e", 0.5, 0.1705, 0.288], ["Cd", "4c", 0.2495, 0, 0.6413], ["Sn", "2a", 0, 0, 0.3833], ["Sn", "2b", 0.5, 0, 0.8987]], "relaxed_in": "r²SCAN", "before_relaxation": {"source": "a calculated one from the Open Quantum Materials Database", "space_group": "Amm2", "cell": {"a": 6.645, "b": 11.214, "c": 8.499}, "sites": [["Rb", "4d", 0, 0.1717, 0], ["K", "4e", 0.5, 0.1706, 0.3034], ["Cd", "4c", 0.2504, 0, 0.6487], ["Sn", "2a", 0, 0, 0.3824], ["Sn", "2b", 0.5, 0, 0.9158]]}}, "notes_on_the_results": {"notes": ["With a gap as narrow as this crystal's, r²SCAN can put the wrong valley lowest, as it does in Ge.", "No moments survive from a start with parallel spins.", "The band gap is indirect, from the zone-boundary point k = (0, 1, 0) to Γ. The least direct gap lies at Γ. Here k is in the reciprocal axes of the conventional cell.", "In r²SCAN, a gap as narrow as this crystal's is often half the real one, or less."]}, "run_times": {"relaxation_and_ground_state": ["The learned potential PET-MAD, first guess at the structure, which DFT may not use (8 atoms): 21 s on 4 vCPUs (AMD EPYC).", "r²SCAN single point, 5 runs (8 atoms): from 10 s (36 k-points, light settings) to 36 s (192 k-points) on 4 vCPUs (Intel Xeon), summing to 93 s.", "r²SCAN relaxation (8 atoms, 72 k-points, 5 steps): 16 s on 4 vCPUs (AMD EPYC).", "r²SCAN relaxation (8 atoms, 144 k-points, 4 steps): 16 s on 16 vCPUs (Intel Xeon).", "r²SCAN single point with band energies (8 atoms, 105 k-points, bands at 91 k-points): 16 s on 16 vCPUs (Intel Xeon).", "r²SCAN single point with band energies, 2 runs (8 atoms, 105 k-points): 11 s (bands at 7 k-points) and 22 s (bands at 15 k-points) on 4 vCPUs.", "r²SCAN+SOC single point with band energies (8 atoms, 36 k-points, bands at 11 k-points): 13 s on 16 vCPUs (Intel Xeon).", "Together these used 23 vCPU-minutes."]}}